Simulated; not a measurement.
{"material": "amorphous Hf₇₇Nb₂₃ oxide", "family": "amorphous high-κ oxides", "design": {"base": "Hf", "second": "Nb", "second_percent": 23, "third": null, "third_percent": 0, "fourth": null, "fourth_percent": 0, "nitrogen": 0}, "nominal_atomic_percent": {"Hf": 24.72, "Nb": 7.38, "O": 67.9}, "method": "One cell of this glass, which learned potentials quenched from the melt and DFT then relaxed. One cell's values scatter about the glass's. Springs kept the hot anions from pairing. So fast a quench leaves more disorder than a real glass has, and the composition may really crystallise or unmix. VASP then calculated the cells in r²SCAN+rVV10 at one k-point, without spin. A cell counts as relaxed if no force is over 0.15 eV/Å. A learned potential proposes how the ions follow a strain or a field, and directions in which it slides are pinned. That can leave one cell's modulus a fifth too high. The moduli are Voigt's averages, an upper bound. Neighbours are counted within 1.32 times the cation's usual distance to its three nearest anions, and their means are over the cations. The mean bond length averages each kind of bond's median. The formation energy is from the elements' crystals and molecules, whose runs had their own cutoff and k-meshes, with no correction. The electrons' responses are plain r²SCAN's. The spectrum is of independent electrons on a finer mesh, with the empty bands raised by HSE06's shift. Tauc's line is fitted where α is 30,000 to 200,000 per cm, and no gap is given where it ends well below the cells' lowest transitions. The index is at 633 nm, from ε∞ in a finite field, with that spectrum's dispersion.", "check_against_measurements": {"summary": "Against measurements on dense films and bulk glasses of oxides and oxynitrides, this method's mean error, and its root-mean-square error in a change, were: density 1% low and 5% (45 cases); Young's modulus 18% low and 21% (29 cases); index 1% high and 3% (34 cases); dielectric constant κ 3% low and 37% (76 cases); Tauc gap 13% low and 23% (31 cases, and 1 with no value). Over amorphous materials of all sorts, they were 1% high and 2% for 50 bond lengths, and 1% high and 13% for 53 coordination numbers. No formation energy or thermal conductivity was compared.", "properties": {"density": {"bar": "met", "least_change_taken_as_resolved": "12%"}, "Young's modulus": {"bar": "missed, with an error in a change of 21% (23% among films), against a bar of 11% and 64% for predicting no change", "least_change_taken_as_resolved": "26%"}, "refractive index": {"bar": "missed, with an error in a change of 4.1% among films, against a bar of 3.5% and 19% for predicting no change", "least_change_taken_as_resolved": "7%"}, "dielectric constant κ": {"bar": "missed, with an error in a change of 37% (45% among films), against a bar of 15% and 90% for predicting no change", "least_change_taken_as_resolved": "57%"}, "Tauc gap": {"bar": "missed, with an error in a change of 23%, against a bar of 9% and 39% for predicting no change", "least_change_taken_as_resolved": "26%"}, "mean bond length": {"bar": "missed, with an error in a change of 2.7% among films, against a bar of 2% and 22% for predicting no change", "least_change_taken_as_resolved": "4%"}, "mean coordination number": {"bar": "missed, with an error in a change of 13% (15% among films), against a bar of 10% and 69% for predicting no change", "least_change_taken_as_resolved": "17%"}}}, "atoms_in_the_cell": {"Hf": 25, "Nb": 8, "O": 70}, "density_g_per_cm3": 7.831, "youngs_modulus_gpa": 126.588, "mean_coordination": 6.242, "mean_bond_length_angstrom": 2.078, "formation_energy_ev_per_atom": -3.483, "static_dielectric_constant": 18.53, "refractive_index": 2.097, "tauc_gap_ev": 4.681, "bulk_modulus_gpa": 121.371, "shear_modulus_gpa": 47.727, "electronic_dielectric_constant": 4.242, "hse06_gap_between_levels_at_gamma_ev": 4.522, "failures": [], "structure_from_the_learned_potential": {"cubic_cell_side_angstrom": 11.047, "positions_angstrom": {"Hf": [[5.981, 5.115, 0.083], [1.057, 6.745, 2.797], [5.063, 7.051, 8.268], [5.006, 9.475, 5.947], [8.762, 6.201, 2.485], [4.973, 0.014, 8.887], [0.238, 4.336, 0.181], [3.033, 6.284, 5.86], [2.691, 2.191, 10.599], [1.489, 4.179, 8.115], [6.36, 6.606, 5.204], [6.183, 10.262, 2.969], [0.942, 10.34, 1.904], [5.0, 3.766, 8.241], [8.565, 3.352, 4.653], [4.906, 7.205, 2.486], [3.493, 4.283, 2.124], [9.538, 5.758, 6.41], [8.655, 6.861, 10.007], [1.773, 10.179, 8.019], [10.941, 8.474, 5.417], [6.132, 8.82, 10.911], [10.624, 1.061, 10.455], [8.441, 2.3, 1.538], [9.493, 0.054, 4.296]], "Nb": [[5.611, 1.645, 0.398], [4.972, 2.107, 4.825], [1.116, 3.349, 4.902], [2.102, 0.289, 4.774], [8.623, 3.83, 8.662], [10.417, 1.093, 7.119], [9.163, 9.527, 0.715], [1.104, 7.179, 8.77]], "O": [[2.064, 8.634, 9.38], [6.327, 7.954, 6.671], [10.205, 2.716, 0.72], [6.94, 3.167, 0.517], [7.411, 9.549, 1.519], [0.816, 2.779, 9.703], [1.3, 8.443, 1.892], [1.824, 4.396, 3.526], [3.0, 0.394, 9.015], [6.059, 10.927, 10.602], [0.255, 5.73, 7.372], [5.351, 7.065, 0.515], [0.037, 0.008, 8.71], [9.631, 4.701, 10.019], [4.917, 8.996, 9.237], [8.586, 5.855, 8.166], [9.419, 2.002, 8.731], [2.754, 6.126, 7.916], [4.298, 2.937, 3.307], [9.169, 1.608, 5.782], [5.401, 8.605, 4.173], [5.051, 0.218, 4.497], [6.702, 7.08, 9.511], [7.763, 10.246, 4.17], [7.858, 5.837, 0.571], [7.995, 5.427, 5.009], [4.528, 6.151, 4.461], [3.865, 7.946, 6.7], [5.339, 1.965, 9.408], [0.524, 1.632, 4.286], [2.0, 3.61, 0.888], [8.152, 8.944, 10.197], [6.966, 6.915, 3.151], [9.352, 7.659, 6.159], [10.883, 5.576, 1.674], [1.576, 7.18, 4.802], [4.981, 9.152, 1.696], [8.585, 4.171, 2.704], [2.306, 4.353, 6.155], [10.869, 10.071, 0.054], [6.872, 3.981, 9.15], [5.359, 5.486, 6.892], [6.671, 2.788, 4.622], [4.421, 3.41, 0.336], [5.307, 5.153, 1.985], [8.946, 1.769, 3.363], [3.918, 1.005, 0.688], [3.06, 10.251, 6.106], [10.495, 4.298, 4.953], [9.417, 7.704, 1.069], [9.969, 10.355, 6.177], [3.142, 3.287, 8.818], [4.752, 5.404, 9.492], [10.254, 7.185, 3.706], [0.503, 10.056, 4.214], [10.496, 7.513, 9.466], [2.541, 10.99, 3.015], [1.304, 0.912, 0.505], [8.658, 3.79, 6.808], [6.531, 1.067, 1.998], [3.019, 6.328, 2.215], [0.931, 8.445, 7.144], [5.761, 10.826, 7.158], [1.232, 5.465, 9.819], [4.891, 2.653, 6.603], [8.83, 0.65, 0.29], [2.824, 1.99, 5.117], [9.98, 10.398, 2.382], [1.095, 0.43, 6.569], [0.393, 2.795, 6.95]]}}, "structure_relaxed_by_dft": {"cubic_cell_side_angstrom": 11.028, "positions_angstrom": {"Hf": [[5.97, 5.123, 0.064], [1.056, 6.693, 2.806], [5.038, 7.054, 8.252], [5.026, 9.468, 5.925], [8.749, 6.187, 2.484], [4.978, 0.021, 8.864], [0.24, 4.315, 0.186], [3.05, 6.265, 5.853], [2.692, 2.169, 10.567], [1.465, 4.159, 8.109], [6.355, 6.601, 5.179], [6.157, 10.247, 2.943], [0.946, 10.309, 1.904], [4.977, 3.779, 8.223], [8.551, 3.342, 4.647], [4.887, 7.195, 2.475], [3.491, 4.283, 2.111], [9.523, 5.744, 6.404], [8.642, 6.84, 9.985], [1.786, 10.164, 7.997], [10.937, 8.441, 5.399], [6.119, 8.811, 10.896], [10.603, 1.057, 10.44], [8.428, 2.308, 1.55], [9.461, 0.043, 4.293]], "Nb": [[5.609, 1.665, 0.391], [4.961, 2.102, 4.818], [1.121, 3.345, 4.902], [2.103, 0.278, 4.767], [8.593, 3.802, 8.653], [10.392, 1.068, 7.108], [9.143, 9.516, 0.712], [1.116, 7.167, 8.761]], "O": [[2.067, 8.634, 9.368], [6.322, 7.95, 6.651], [10.193, 2.697, 0.723], [6.938, 3.17, 0.512], [7.389, 9.505, 1.522], [0.806, 2.767, 9.684], [1.286, 8.412, 1.918], [1.813, 4.414, 3.516], [3.003, 0.398, 9.014], [6.053, 10.915, 10.582], [0.265, 5.726, 7.356], [5.336, 7.061, 0.508], [0.06, 0.006, 8.702], [9.61, 4.678, 9.999], [4.914, 8.984, 9.206], [8.574, 5.83, 8.157], [9.39, 1.981, 8.72], [2.753, 6.135, 7.91], [4.29, 2.945, 3.307], [9.158, 1.607, 5.77], [5.38, 8.585, 4.146], [5.032, 0.211, 4.487], [6.686, 7.038, 9.497], [7.732, 10.214, 4.169], [7.853, 5.832, 0.578], [7.988, 5.421, 4.989], [4.519, 6.141, 4.433], [3.865, 7.938, 6.668], [5.318, 1.969, 9.386], [0.531, 1.632, 4.267], [2.003, 3.598, 0.876], [8.138, 8.918, 10.175], [6.95, 6.901, 3.137], [9.345, 7.647, 6.159], [10.845, 5.553, 1.672], [1.582, 7.157, 4.796], [4.951, 9.152, 1.672], [8.573, 4.154, 2.697], [2.306, 4.344, 6.159], [10.858, 10.045, 0.062], [6.839, 3.984, 9.144], [5.313, 5.488, 6.864], [6.662, 2.774, 4.611], [4.431, 3.427, 0.32], [5.303, 5.153, 1.976], [8.932, 1.754, 3.365], [3.917, 1.04, 0.736], [3.068, 10.235, 6.116], [10.479, 4.295, 4.951], [9.408, 7.702, 1.096], [9.954, 10.333, 6.177], [3.128, 3.287, 8.801], [4.72, 5.411, 9.466], [10.237, 7.164, 3.713], [0.509, 10.038, 4.208], [10.485, 7.497, 9.461], [2.556, 10.962, 3.012], [1.307, 0.909, 0.504], [8.625, 3.782, 6.795], [6.521, 1.07, 2.0], [3.008, 6.321, 2.19], [0.938, 8.436, 7.134], [5.774, 10.829, 7.136], [1.224, 5.444, 9.8], [4.876, 2.661, 6.587], [8.804, 0.639, 0.292], [2.813, 1.994, 5.103], [9.965, 10.382, 2.387], [1.095, 0.442, 6.553], [0.377, 2.794, 6.933]]}}, "run_times": ["melt and quench on the learned potential PET-MAD-S 1.6 (with VASP's single points, to correct its pressure), 6 runs (96 to 103 atoms): 5,069 to 9,821 s each on 4 vCPUs (AMD EPYC).", "r²SCAN+rVV10 relaxation in VASP, 6 runs (96 to 103 atoms): 296 to 638 s each on 16 vCPUs (AMD EPYC, Intel Xeon).", "r²SCAN response to a field in VASP, 4 runs (96 to 103 atoms): 1,097 to 3,653 s each on 16 vCPUs (AMD EPYC, Intel Xeon).", "r²SCAN+rVV10 force constants in VASP, 4 runs (96 to 103 atoms): 542 to 704 s each on 16 vCPUs (AMD EPYC, Intel Xeon).", "r²SCAN+rVV10 elastic constants in VASP, 6 runs (96 to 103 atoms): 696 to 3,029 s each on 16 vCPUs (AMD EPYC, Intel Xeon).", "HSE06 levels in VASP, 4 runs (96 to 103 atoms): 191 to 381 s each on 16 vCPUs (AMD EPYC, Intel Xeon).", "r²SCAN optical spectrum in VASP, 4 runs (96 to 103 atoms): 609 to 1,246 s each on 16 vCPUs (AMD EPYC, Intel Xeon)."]}